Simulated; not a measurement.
{"material": "amorphous Lu₀.₉Si₀.₁O₁.₅₅ on GaN", "family": "amorphous insulators on GaN and silicon carbide", "design": {"channel": "GaN", "host": "Lu", "guest": "Si", "share": 0.1, "nitrogen": 0}, "what": "one periodic stack of amorphous Lu₀.₉Si₀.₁O₁.₅₅ and GaN(0001), with two interfaces", "formula": "Ga120Lu36H18N120O71Si4", "method": "Quenched from the melt with the learned potential PET-MAD, and partly relaxed in r²SCAN with the channel's inner planes held. The barriers use this stack's line-up, HSE06 edges for the channel, and dielectric-dependent PBE0 edges for the vibrating glass. The channel is two mirrored halves, whose backs are capped with hydrogen and face each other across a gap.", "check_against_measurements": {"summary": "Barriers for holes were compared with 18 photoemission values from three groups, mostly of simple oxides on GaN. A change of insulator within one group's values was 0.63 eV off, against 1.03 eV for predicting no change, but among the metal oxides alone it was hardly better than predicting no change. Barriers for electrons failed the same check (1.6 eV off, no better than no change), and oxynitrides, the interface's own dipole and the other properties are unchecked.", "properties": {"barrier for holes": {"bar": "missed, with an error in a change of 0.63 eV, where 0.5 was allowed and predicting no change gives 1.03", "least_change_taken_as_resolved": "0.65 eV"}}, "failed": {"barrier for electrons": "an error in a change of 1.63 eV, against a bar of 0.50 and 1.60 for predicting no change"}}, "known_limit": "Against 12 measured cases on GaN and SiC, ten of this method's conduction edges were within about 0.8 eV, as often high as low. MgO's was about 3 eV too low, and that of an oxide of Al and Ti 1.5 eV too high. So a change in the barrier for electrons between insulators was no better than predicting none.", "caveats": ["By our own rule, a cell is partly crystallised if its cations' strongest Bragg peak is over half a perfect crystal's. Glassy ones have 0.15 to 0.4 of it, and some lie between.", "The hybrid's gaps of these glasses can miss those of real films by about 2 eV either way. Silica's is 9.9 eV against a measured 8.9 (Afanas'ev and Stesmans, 2000), and MgO's barriers on GaN are 2.3 eV for holes and 0.1 for electrons, against a measured 1.2 and 2.8 (Supardan and colleagues, 2019)."], "quench_ps": 13.8, "partly_crystallised": false, "strongest_bragg_peak_of_the_cations": 0.284, "barriers_ev": {"electrons": 1.71, "holes": 1.014}, "r2scan_gap_at_one_k_point_ev": 2.178, "largest_force_left_ev_angstrom": 0.075, "structure_from_learned_potential": {"lattice_angstrom": [[9.567, 5.524, 0.0], [-9.567, 5.524, 0.0], [0.0, 0.0, 44.828]], "sites_fractional": [["Ga", 0.9969, 0.5015, 0.6175], ["Ga", 0.1684, 0.8349, 0.6278], ["Ga", 0.0034, 0.998, 0.6254], ["Ga", 0.1557, 0.3209, 0.6261], ["Ga", 0.3192, 0.6484, 0.6258], ["Ga", 0.3325, 0.172, 0.6248], ["Ga", 0.4986, 0.5058, 0.6246], ["Ga", 0.6685, 0.8401, 0.6264], ["Ga", 0.4981, 0.0005, 0.6277], ["Ga", 0.66, 0.3354, 0.6267], ["Ga", 0.829, 0.6682, 0.6284], ["Ga", 0.8297, 0.1701, 0.6253], ["N", 0.1647, 0.6692, 0.611], ["N", 0.3323, 0.0011, 0.6126], ["N", 0.1645, 0.1629, 0.6101], ["N", 0.3242, 0.4887, 0.6109], ["N", 0.4911, 0.8269, 0.6142], ["N", 0.4989, 0.3385, 0.6107], ["N", 0.6675, 0.6725, 0.6115], ["N", 0.8365, 0.0053, 0.6117], ["N", 0.661, 0.1675, 0.6118], ["N", 0.8289, 0.5014, 0.6123], ["N", 0.9999, 0.8282, 0.6122], ["N", 0.996, 0.3346, 0.6103], ["Ga", 0.1685, 0.6694, 0.567], ["Ga", 0.3334, 0.0002, 0.5686], ["Ga", 0.1665, 0.166, 0.5674], ["Ga", 0.3322, 0.4981, 0.5677], ["Ga", 0.4992, 0.8328, 0.569], ["Ga", 0.4997, 0.3339, 0.5677], ["Ga", 0.6673, 0.6678, 0.5681], ["Ga", 0.8341, 0.0005, 0.5681], ["Ga", 0.6655, 0.1666, 0.5683], ["Ga", 0.8304, 0.5003, 0.5675], ["Ga", 0.0001, 0.8323, 0.5686], ["Ga", 0.9998, 0.3317, 0.5667], ["N", 0.0, 0.5, 0.5537], ["N", 0.1667, 0.8333, 0.5537], ["N", 0.0, 0.0, 0.5537], ["N", 0.1667, 0.3333, 0.5537], ["N", 0.3333, 0.6667, 0.5537], ["N", 0.3333, 0.1667, 0.5537], ["N", 0.5, 0.5, 0.5537], ["N", 0.6667, 0.8333, 0.5537], ["N", 0.5, 0.0, 0.5537], ["N", 0.6667, 0.3333, 0.5537], ["N", 0.8333, 0.6667, 0.5537], ["N", 0.8333, 0.1667, 0.5537], ["Ga", 0.0, 0.5, 0.51], ["Ga", 0.1667, 0.8333, 0.51], ["Ga", 0.0, 0.0, 0.51], ["Ga", 0.1667, 0.3333, 0.51], ["Ga", 0.3333, 0.6667, 0.51], ["Ga", 0.3333, 0.1667, 0.51], ["Ga", 0.5, 0.5, 0.51], ["Ga", 0.6667, 0.8333, 0.51], ["Ga", 0.5, 0.0, 0.51], ["Ga", 0.6667, 0.3333, 0.51], ["Ga", 0.8333, 0.6667, 0.51], ["Ga", 0.8333, 0.1667, 0.51], ["N", 0.1667, 0.6667, 0.4957], ["N", 0.3333, 1.0, 0.4957], ["N", 0.1667, 0.1667, 0.4957], ["N", 0.3333, 0.5, 0.4957], ["N", 0.5, 0.8333, 0.4957], ["N", 0.5, 0.3333, 0.4957], ["N", 0.6667, 0.6667, 0.4957], ["N", 0.8333, 1.0, 0.4957], ["N", 0.6667, 0.1667, 0.4957], ["N", 0.8333, 0.5, 0.4957], ["N", 0.0, 0.8333, 0.4957], ["N", 1.0, 0.3333, 0.4957], ["Ga", 0.1667, 0.6667, 0.4521], ["Ga", 0.3333, 1.0, 0.4521], ["Ga", 0.1667, 0.1667, 0.4521], ["Ga", 0.3333, 0.5, 0.4521], ["Ga", 0.5, 0.8333, 0.4521], ["Ga", 0.5, 0.3333, 0.4521], ["Ga", 0.6667, 0.6667, 0.4521], ["Ga", 0.8333, 1.0, 0.4521], ["Ga", 0.6667, 0.1667, 0.4521], ["Ga", 0.8333, 0.5, 0.4521], ["Ga", 0.0, 0.8333, 0.4521], ["Ga", 1.0, 0.3333, 0.4521], ["N", 0.0, 0.5, 0.4378], ["N", 0.1667, 0.8333, 0.4378], ["N", 0.0, 0.0, 0.4378], ["N", 0.1667, 0.3333, 0.4378], ["N", 0.3333, 0.6667, 0.4378], ["N", 0.3333, 0.1667, 0.4378], ["N", 0.5, 0.5, 0.4378], ["N", 0.6667, 0.8333, 0.4378], ["N", 0.5, 0.0, 0.4378], ["N", 0.6667, 0.3333, 0.4378], ["N", 0.8333, 0.6667, 0.4378], ["N", 0.8333, 0.1667, 0.4378], ["Ga", 0.0, 0.5, 0.3941], ["Ga", 0.1667, 0.8333, 0.3941], ["Ga", 0.0, 0.0, 0.3941], ["Ga", 0.1667, 0.3333, 0.3941], ["Ga", 0.3333, 0.6667, 0.3941], ["Ga", 0.3333, 0.1667, 0.3941], ["Ga", 0.5, 0.5, 0.3941], ["Ga", 0.6667, 0.8333, 0.3941], ["Ga", 0.5, 0.0, 0.3941], ["Ga", 0.6667, 0.3333, 0.3941], ["Ga", 0.8333, 0.6667, 0.3941], ["Ga", 0.8333, 0.1667, 0.3941], ["N", 0.1667, 0.6667, 0.3799], ["N", 0.3333, 1.0, 0.3799], ["N", 0.1667, 0.1667, 0.3799], ["N", 0.3333, 0.5, 0.3799], ["N", 0.5, 0.8333, 0.3799], ["N", 0.5, 0.3333, 0.3799], ["N", 0.6667, 0.6667, 0.3799], ["N", 0.8333, 1.0, 0.3799], ["N", 0.6667, 0.1667, 0.3799], ["N", 0.8333, 0.5, 0.3799], ["N", 0.0, 0.8333, 0.3799], ["N", 1.0, 0.3333, 0.3799], ["H", 0.3333, 1.0, 0.3571], ["H", 0.1667, 0.1667, 0.3571], ["H", 0.3333, 0.5, 0.3571], ["H", 0.5, 0.8333, 0.3571], ["H", 0.6667, 0.6667, 0.3571], ["H", 0.6667, 0.1667, 0.3571], ["H", 0.8333, 0.5, 0.3571], ["H", 0.0, 0.8333, 0.3571], ["H", 1.0, 0.3333, 0.3571], ["Ga", 0.002, 0.4987, 0.9999], ["Ga", 0.1667, 0.831, 0.0018], ["Ga", 0.0004, 0.9951, 0.0026], ["Ga", 0.1663, 0.3296, 0.0021], ["Ga", 0.3322, 0.6637, 0.9999], ["Ga", 0.3308, 0.1612, 0.005], ["Ga", 0.4985, 0.4952, 0.9991], ["Ga", 0.6666, 0.828, 0.0005], ["Ga", 0.503, 0.9983, 0.9991], ["Ga", 0.6665, 0.3278, 0.9991], ["Ga", 0.83, 0.6589, 0.9993], ["Ga", 0.8313, 0.1646, 0.0002], ["N", 0.1673, 0.6654, 0.0146], ["N", 0.3354, 0.9948, 0.0153], ["N", 0.1643, 0.1623, 0.0166], ["N", 0.3345, 0.4985, 0.0142], ["N", 0.4997, 0.8301, 0.0141], ["N", 0.5009, 0.3303, 0.014], ["N", 0.6648, 0.6604, 0.0144], ["N", 0.8335, 0.9971, 0.014], ["N", 0.666, 0.1642, 0.0146], ["N", 0.8321, 0.4939, 0.0139], ["N", 0.9968, 0.8262, 0.0145], ["N", 0.9989, 0.3315, 0.0145], ["Ga", 0.1669, 0.6661, 0.0581], ["Ga", 0.3343, 0.9986, 0.0587], ["Ga", 0.166, 0.1664, 0.0594], ["Ga", 0.3343, 0.5004, 0.0579], ["Ga", 0.4999, 0.8331, 0.0576], ["Ga", 0.5015, 0.3343, 0.058], ["Ga", 0.6665, 0.6657, 0.0578], ["Ga", 0.833, 0.9998, 0.058], ["Ga", 0.6664, 0.1665, 0.0579], ["Ga", 0.8332, 0.4991, 0.0576], ["Ga", 0.9991, 0.8317, 0.0583], ["Ga", 0.9995, 0.3333, 0.058], ["N", 0.0, 0.5, 0.0722], ["N", 0.1667, 0.8333, 0.0722], ["N", 0.0, 0.0, 0.0722], ["N", 0.1667, 0.3333, 0.0722], ["N", 0.3333, 0.6667, 0.0722], ["N", 0.3333, 0.1667, 0.0722], ["N", 0.5, 0.5, 0.0722], ["N", 0.6667, 0.8333, 0.0722], ["N", 0.5, 0.0, 0.0722], ["N", 0.6667, 0.3333, 0.0722], ["N", 0.8333, 0.6667, 0.0722], ["N", 0.8333, 0.1667, 0.0722], ["Ga", 0.0, 0.5, 0.1159], ["Ga", 0.1667, 0.8333, 0.1159], ["Ga", 0.0, 0.0, 0.1159], ["Ga", 0.1667, 0.3333, 0.1159], ["Ga", 0.3333, 0.6667, 0.1159], ["Ga", 0.3333, 0.1667, 0.1159], ["Ga", 0.5, 0.5, 0.1159], ["Ga", 0.6667, 0.8333, 0.1159], ["Ga", 0.5, 0.0, 0.1159], ["Ga", 0.6667, 0.3333, 0.1159], ["Ga", 0.8333, 0.6667, 0.1159], ["Ga", 0.8333, 0.1667, 0.1159], ["N", 0.1667, 0.6667, 0.1302], ["N", 0.3333, 1.0, 0.1302], ["N", 0.1667, 0.1667, 0.1302], ["N", 0.3333, 0.5, 0.1302], ["N", 0.5, 0.8333, 0.1302], ["N", 0.5, 0.3333, 0.1302], ["N", 0.6667, 0.6667, 0.1302], ["N", 0.8333, 1.0, 0.1302], ["N", 0.6667, 0.1667, 0.1302], ["N", 0.8333, 0.5, 0.1302], ["N", 0.0, 0.8333, 0.1302], ["N", 1.0, 0.3333, 0.1302], ["Ga", 0.1667, 0.6667, 0.1738], ["Ga", 0.3333, 1.0, 0.1738], ["Ga", 0.1667, 0.1667, 0.1738], ["Ga", 0.3333, 0.5, 0.1738], ["Ga", 0.5, 0.8333, 0.1738], ["Ga", 0.5, 0.3333, 0.1738], ["Ga", 0.6667, 0.6667, 0.1738], ["Ga", 0.8333, 1.0, 0.1738], ["Ga", 0.6667, 0.1667, 0.1738], ["Ga", 0.8333, 0.5, 0.1738], ["Ga", 0.0, 0.8333, 0.1738], ["Ga", 1.0, 0.3333, 0.1738], ["N", 0.0, 0.5, 0.1881], ["N", 0.1667, 0.8333, 0.1881], ["N", 0.0, 0.0, 0.1881], ["N", 0.1667, 0.3333, 0.1881], ["N", 0.3333, 0.6667, 0.1881], ["N", 0.3333, 0.1667, 0.1881], ["N", 0.5, 0.5, 0.1881], ["N", 0.6667, 0.8333, 0.1881], ["N", 0.5, 0.0, 0.1881], ["N", 0.6667, 0.3333, 0.1881], ["N", 0.8333, 0.6667, 0.1881], ["N", 0.8333, 0.1667, 0.1881], ["Ga", 0.0, 0.5, 0.2317], ["Ga", 0.1667, 0.8333, 0.2317], ["Ga", 0.0, 0.0, 0.2317], ["Ga", 0.1667, 0.3333, 0.2317], ["Ga", 0.3333, 0.6667, 0.2317], ["Ga", 0.3333, 0.1667, 0.2317], ["Ga", 0.5, 0.5, 0.2317], ["Ga", 0.6667, 0.8333, 0.2317], ["Ga", 0.5, 0.0, 0.2317], ["Ga", 0.6667, 0.3333, 0.2317], ["Ga", 0.8333, 0.6667, 0.2317], ["Ga", 0.8333, 0.1667, 0.2317], ["N", 0.1667, 0.6667, 0.246], ["N", 0.3333, 1.0, 0.246], ["N", 0.1667, 0.1667, 0.246], ["N", 0.3333, 0.5, 0.246], ["N", 0.5, 0.8333, 0.246], ["N", 0.5, 0.3333, 0.246], ["N", 0.6667, 0.6667, 0.246], ["N", 0.8333, 1.0, 0.246], ["N", 0.6667, 0.1667, 0.246], ["N", 0.8333, 0.5, 0.246], ["N", 0.0, 0.8333, 0.246], ["N", 1.0, 0.3333, 0.246], ["H", 0.3333, 1.0, 0.2688], ["H", 0.1667, 0.1667, 0.2688], ["H", 0.3333, 0.5, 0.2688], ["H", 0.5, 0.8333, 0.2688], ["H", 0.6667, 0.6667, 0.2688], ["H", 0.6667, 0.1667, 0.2688], ["H", 0.8333, 0.5, 0.2688], ["H", 0.0, 0.8333, 0.2688], ["H", 1.0, 0.3333, 0.2688], ["O", 0.3078, 0.1341, 0.9638], ["O", 0.1686, 0.9935, 0.7858], ["O", 0.2855, 0.3623, 0.7177], ["Lu", 0.8395, 0.4798, 0.9332], ["Lu", 0.7853, 0.4353, 0.8182], ["Lu", 0.0001, 0.8157, 0.6946], ["O", 0.5948, 0.5363, 0.733], ["O", 0.3511, 0.8297, 0.9019], ["Lu", 0.3811, 0.5456, 0.7472], ["Lu", 0.3389, 0.1523, 0.8126], ["Lu", 0.6663, 0.1957, 0.6918], ["O", 0.4629, 0.83, 0.8369], ["O", 0.2076, 0.5366, 0.8418], ["O", 0.5006, 0.7374, 0.7185], ["O", 0.195, 0.5542, 0.9022], ["O", 0.7952, 0.7732, 0.8898], ["O", 0.3786, 0.3455, 0.9009], ["O", 0.2483, 0.58, 0.664], ["O", 0.922, 0.3647, 0.7185], ["Lu", 0.1663, 0.1657, 0.7506], ["Lu", 0.1661, 0.6896, 0.9301], ["O", 0.949, 0.036, 0.8968], ["O", 0.6439, 0.3451, 0.6673], ["Lu", 0.2131, 0.8716, 0.7567], ["Lu", 0.0355, 0.3915, 0.8759], ["Lu", 0.6557, 0.7023, 0.6929], ["O", 0.4953, 0.0102, 0.6697], ["O", 0.3213, 0.6644, 0.9583], ["O", 0.3791, 0.9143, 0.7249], ["O", 0.7899, 0.945, 0.8475], ["O", 0.2036, 0.502, 0.7782], ["Si", 0.848, 0.6558, 0.8826], ["Lu", 0.2954, 0.6933, 0.8047], ["Lu", 0.0236, 0.8321, 0.817], ["Lu", 0.5465, 0.902, 0.7527], ["O", 0.8114, 0.1733, 0.666], ["O", 0.1703, 0.9993, 0.7239], ["O", 0.9015, 0.2851, 0.7727], ["Lu", 0.8889, 0.0491, 0.6863], ["Si", 0.7996, 0.9294, 0.883], ["Lu", 0.2968, 0.4601, 0.9287], ["O", 0.4828, 0.647, 0.9099], ["O", 0.1171, 0.297, 0.9043], ["O", 0.1897, 0.8341, 0.6702], ["O", 0.8085, 0.6324, 0.9589], ["O", 0.2021, 0.0381, 0.9131], ["O", 0.6843, 0.9508, 0.9025], ["Lu", 0.3327, 0.9943, 0.8821], ["Si", 0.8811, 0.2255, 0.7393], ["O", 0.0043, 0.7041, 0.7367], ["O", 0.5153, 0.6133, 0.847], ["Lu", 0.2077, 0.3641, 0.8123], ["O", 0.5078, 0.1629, 0.7856], ["O", 0.3116, 0.2915, 0.8418], ["O", 0.0424, 0.2444, 0.8461], ["O", 0.6594, 0.8077, 0.9599], ["Si", 0.1725, 0.0011, 0.9479], ["Lu", 0.5035, 0.8274, 0.9348], ["O", 0.1646, 0.3147, 0.9619], ["Lu", 0.681, 0.1479, 0.9248], ["O", 0.9939, 0.1801, 0.7268], ["O", 0.4865, 0.7031, 0.7806], ["O", 0.0672, 0.1768, 0.7899], ["Lu", 0.381, 0.6759, 0.8709], ["Lu", 0.5583, 0.0479, 0.8164], ["Lu", 0.4635, 0.2749, 0.9339], ["O", 0.3536, 0.3207, 0.7764], ["O", 0.7266, 0.0976, 0.7294], ["O", 0.7712, 0.2417, 0.8294], ["Lu", 0.3434, 0.7559, 0.6933], ["Lu", 0.5579, 0.3424, 0.7623], ["O", 0.8764, 0.636, 0.8481], ["O", 0.3365, 0.1937, 0.6655], ["O", 0.1691, 0.8589, 0.9592], ["O", 0.0148, 0.5287, 0.9592], ["Lu", 0.6589, 0.6527, 0.9328], ["O", 0.4369, 0.0915, 0.8446], ["O", 0.4897, 0.4746, 0.9572], ["O", 0.975, 0.6683, 0.9036], ["O", 0.3886, 0.8892, 0.783], ["O", 0.8216, 0.6709, 0.6693], ["O", 0.7897, 0.4808, 0.7718], ["O", 0.5879, 0.3942, 0.8211], ["O", 0.5039, 0.5372, 0.6651], ["Lu", 0.88, 0.1383, 0.812], ["O", 0.6945, 0.8745, 0.6669], ["O", 0.704, 0.5182, 0.8967], ["O", 0.6879, 0.9782, 0.7918], ["O", 0.5063, 0.227, 0.7201], ["Lu", 0.0212, 0.5241, 0.7559], ["O", 0.1535, 0.9841, 0.8503], ["Lu", 0.6398, 0.781, 0.816], ["Lu", 0.993, 0.1562, 0.9376], ["Lu", 0.3333, 0.0387, 0.6933], ["O", 0.0991, 0.7008, 0.7942], ["O", 0.8385, 0.8359, 0.7199], ["Lu", 0.1535, 0.1628, 0.8745], ["O", 0.5243, 0.0023, 0.9585], ["O", 0.0089, 0.9759, 0.666], ["O", 0.0827, 0.2558, 0.6632], ["O", 0.508, 0.1535, 0.9055], ["O", 0.2089, 0.5979, 0.725], ["O", 0.8307, 0.1625, 0.9592], ["O", 0.0322, 0.0006, 0.9603], ["Lu", 0.1346, 0.4049, 0.6959], ["Lu", 0.4718, 0.3676, 0.6916], ["O", 0.6609, 0.3146, 0.9565], ["Lu", 0.5111, 0.4345, 0.8608], ["Lu", 0.8075, 0.6791, 0.7541], ["O", 0.8545, 0.3286, 0.9047], ["O", 0.823, 0.7721, 0.796]]}, "structure_after_r2scan": {"lattice_angstrom": [[9.567, 5.524, 0.0], [-9.567, 5.524, 0.0], [0.0, 0.0, 44.828]], "sites_fractional": [["Ga", 0.0, 0.5029, 0.6184], ["Ga", 0.1705, 0.8365, 0.6275], ["Ga", 0.005, 0.9989, 0.6251], ["Ga", 0.1576, 0.3218, 0.626], ["Ga", 0.3208, 0.6495, 0.6258], ["Ga", 0.3344, 0.1736, 0.6248], ["Ga", 0.5009, 0.5071, 0.6247], ["Ga", 0.6706, 0.8413, 0.6264], ["Ga", 0.5005, 0.0029, 0.628], ["Ga", 0.6622, 0.3367, 0.6266], ["Ga", 0.831, 0.6693, 0.6282], ["Ga", 0.8316, 0.1711, 0.6253], ["N", 0.1668, 0.6706, 0.6108], ["N", 0.3345, 0.003, 0.6125], ["N", 0.1663, 0.1639, 0.6099], ["N", 0.3263, 0.49, 0.6109], ["N", 0.4929, 0.8283, 0.6142], ["N", 0.501, 0.34, 0.6107], ["N", 0.6695, 0.6738, 0.6113], ["N", 0.8382, 0.0063, 0.6114], ["N", 0.6632, 0.1688, 0.6116], ["N", 0.8316, 0.5026, 0.6122], ["N", 0.0016, 0.8293, 0.612], ["N", 0.998, 0.3357, 0.6103], ["Ga", 0.1684, 0.6695, 0.5672], ["Ga", 0.3337, 0.0005, 0.5688], ["Ga", 0.1667, 0.1661, 0.5675], ["Ga", 0.3324, 0.4981, 0.5679], ["Ga", 0.4993, 0.8331, 0.5693], ["Ga", 0.4999, 0.3341, 0.5679], ["Ga", 0.6676, 0.6681, 0.5683], ["Ga", 0.8343, 0.0007, 0.5682], ["Ga", 0.6656, 0.1667, 0.5684], ["Ga", 0.8309, 0.5005, 0.5678], ["Ga", 0.0003, 0.8324, 0.5686], ["Ga", 0.9999, 0.3319, 0.567], ["N", 0.0, 0.5, 0.5537], ["N", 0.1667, 0.8333, 0.5537], ["N", 0.0, 0.0, 0.5537], ["N", 0.1667, 0.3333, 0.5537], ["N", 0.3333, 0.6667, 0.5537], ["N", 0.3333, 0.1667, 0.5537], ["N", 0.5, 0.5, 0.5537], ["N", 0.6667, 0.8333, 0.5537], ["N", 0.5, 0.0, 0.5537], ["N", 0.6667, 0.3333, 0.5537], ["N", 0.8333, 0.6667, 0.5537], ["N", 0.8333, 0.1667, 0.5537], ["Ga", 0.0, 0.5, 0.51], ["Ga", 0.1667, 0.8333, 0.51], ["Ga", 0.0, 0.0, 0.51], ["Ga", 0.1667, 0.3333, 0.51], ["Ga", 0.3333, 0.6667, 0.51], ["Ga", 0.3333, 0.1667, 0.51], ["Ga", 0.5, 0.5, 0.51], ["Ga", 0.6667, 0.8333, 0.51], ["Ga", 0.5, 0.0, 0.51], ["Ga", 0.6667, 0.3333, 0.51], ["Ga", 0.8333, 0.6667, 0.51], ["Ga", 0.8333, 0.1667, 0.51], ["N", 0.1667, 0.6667, 0.4957], ["N", 0.3333, 1.0, 0.4957], ["N", 0.1667, 0.1667, 0.4957], ["N", 0.3333, 0.5, 0.4957], ["N", 0.5, 0.8333, 0.4957], ["N", 0.5, 0.3333, 0.4957], ["N", 0.6667, 0.6667, 0.4957], ["N", 0.8333, 1.0, 0.4957], ["N", 0.6667, 0.1667, 0.4957], ["N", 0.8333, 0.5, 0.4957], ["N", 0.0, 0.8333, 0.4957], ["N", 1.0, 0.3333, 0.4957], ["Ga", 0.1667, 0.6667, 0.4521], ["Ga", 0.3333, 1.0, 0.4521], ["Ga", 0.1667, 0.1667, 0.4521], ["Ga", 0.3333, 0.5, 0.4521], ["Ga", 0.5, 0.8333, 0.4521], ["Ga", 0.5, 0.3333, 0.4521], ["Ga", 0.6667, 0.6667, 0.4521], ["Ga", 0.8333, 1.0, 0.4521], ["Ga", 0.6667, 0.1667, 0.4521], ["Ga", 0.8333, 0.5, 0.4521], ["Ga", 0.0, 0.8333, 0.4521], ["Ga", 1.0, 0.3333, 0.4521], ["N", 0.0, 0.5, 0.4378], ["N", 0.1667, 0.8333, 0.4378], ["N", 0.0, 0.0, 0.4378], ["N", 0.1667, 0.3333, 0.4378], ["N", 0.3333, 0.6667, 0.4378], ["N", 0.3333, 0.1667, 0.4378], ["N", 0.5, 0.5, 0.4378], ["N", 0.6667, 0.8333, 0.4378], ["N", 0.5, 0.0, 0.4378], ["N", 0.6667, 0.3333, 0.4378], ["N", 0.8333, 0.6667, 0.4378], ["N", 0.8333, 0.1667, 0.4378], ["Ga", 0.0, 0.5, 0.3941], ["Ga", 0.1667, 0.8333, 0.3941], ["Ga", 0.0, 0.0, 0.3941], ["Ga", 0.1667, 0.3333, 0.3941], ["Ga", 0.3333, 0.6667, 0.3941], ["Ga", 0.3333, 0.1667, 0.3941], ["Ga", 0.5, 0.5, 0.3941], ["Ga", 0.6667, 0.8333, 0.3941], ["Ga", 0.5, 0.0, 0.3941], ["Ga", 0.6667, 0.3333, 0.3941], ["Ga", 0.8333, 0.6667, 0.3941], ["Ga", 0.8333, 0.1667, 0.3941], ["N", 0.1667, 0.6667, 0.3799], ["N", 0.3333, 1.0, 0.3799], ["N", 0.1667, 0.1667, 0.3799], ["N", 0.3333, 0.5, 0.3799], ["N", 0.5, 0.8333, 0.3799], ["N", 0.5, 0.3333, 0.3799], ["N", 0.6667, 0.6667, 0.3799], ["N", 0.8333, 1.0, 0.3799], ["N", 0.6667, 0.1667, 0.3799], ["N", 0.8333, 0.5, 0.3799], ["N", 0.0, 0.8333, 0.3799], ["N", 1.0, 0.3333, 0.3799], ["H", 0.3333, 1.0, 0.3571], ["H", 0.1667, 0.1667, 0.3571], ["H", 0.3333, 0.5, 0.3571], ["H", 0.5, 0.8333, 0.3571], ["H", 0.6667, 0.6667, 0.3571], ["H", 0.6667, 0.1667, 0.3571], ["H", 0.8333, 0.5, 0.3571], ["H", 0.0, 0.8333, 0.3571], ["H", 1.0, 0.3333, 0.3571], ["Ga", 0.004, 0.5022, 0.9995], ["Ga", 0.1682, 0.8343, 0.0016], ["Ga", 0.002, 0.9982, 0.0022], ["Ga", 0.1681, 0.3326, 0.0018], ["Ga", 0.3337, 0.6668, 0.9996], ["Ga", 0.3325, 0.1642, 0.0047], ["Ga", 0.5, 0.4982, 0.9988], ["Ga", 0.6682, 0.8311, 0.0004], ["Ga", 0.5049, 0.0016, 0.999], ["Ga", 0.6684, 0.3307, 0.9989], ["Ga", 0.8314, 0.6618, 0.9993], ["Ga", 0.8328, 0.1679, 0.0], ["N", 0.169, 0.6688, 0.0145], ["N", 0.3368, 0.9977, 0.0152], ["N", 0.166, 0.1648, 0.0165], ["N", 0.3361, 0.5014, 0.0141], ["N", 0.5014, 0.8331, 0.014], ["N", 0.5025, 0.3329, 0.0138], ["N", 0.6661, 0.663, 0.0144], ["N", 0.8355, 0.0002, 0.0139], ["N", 0.6678, 0.1673, 0.0146], ["N", 0.8339, 0.4966, 0.0139], ["N", 0.9985, 0.8295, 0.0144], ["N", 0.0008, 0.3348, 0.0144], ["Ga", 0.167, 0.6666, 0.0579], ["Ga", 0.3345, 0.9989, 0.0584], ["Ga", 0.1661, 0.1667, 0.0592], ["Ga", 0.3344, 0.5009, 0.0577], ["Ga", 0.5, 0.8334, 0.0575], ["Ga", 0.5018, 0.3347, 0.0578], ["Ga", 0.6665, 0.666, 0.0576], ["Ga", 0.8332, 0.0002, 0.0578], ["Ga", 0.6666, 0.1669, 0.0578], ["Ga", 0.8333, 0.4993, 0.0574], ["Ga", 0.9992, 0.8321, 0.0581], ["Ga", 0.9997, 0.3338, 0.0577], ["N", 0.0, 0.5, 0.0722], ["N", 0.1667, 0.8333, 0.0722], ["N", 0.0, 0.0, 0.0722], ["N", 0.1667, 0.3333, 0.0722], ["N", 0.3333, 0.6667, 0.0722], ["N", 0.3333, 0.1667, 0.0722], ["N", 0.5, 0.5, 0.0722], ["N", 0.6667, 0.8333, 0.0722], ["N", 0.5, 0.0, 0.0722], ["N", 0.6667, 0.3333, 0.0722], ["N", 0.8333, 0.6667, 0.0722], ["N", 0.8333, 0.1667, 0.0722], ["Ga", 0.0, 0.5, 0.1159], ["Ga", 0.1667, 0.8333, 0.1159], ["Ga", 0.0, 0.0, 0.1159], ["Ga", 0.1667, 0.3333, 0.1159], ["Ga", 0.3333, 0.6667, 0.1159], ["Ga", 0.3333, 0.1667, 0.1159], ["Ga", 0.5, 0.5, 0.1159], ["Ga", 0.6667, 0.8333, 0.1159], ["Ga", 0.5, 0.0, 0.1159], ["Ga", 0.6667, 0.3333, 0.1159], ["Ga", 0.8333, 0.6667, 0.1159], ["Ga", 0.8333, 0.1667, 0.1159], ["N", 0.1667, 0.6667, 0.1302], ["N", 0.3333, 1.0, 0.1302], ["N", 0.1667, 0.1667, 0.1302], ["N", 0.3333, 0.5, 0.1302], ["N", 0.5, 0.8333, 0.1302], ["N", 0.5, 0.3333, 0.1302], ["N", 0.6667, 0.6667, 0.1302], ["N", 0.8333, 1.0, 0.1302], ["N", 0.6667, 0.1667, 0.1302], ["N", 0.8333, 0.5, 0.1302], ["N", 0.0, 0.8333, 0.1302], ["N", 1.0, 0.3333, 0.1302], ["Ga", 0.1667, 0.6667, 0.1738], ["Ga", 0.3333, 1.0, 0.1738], ["Ga", 0.1667, 0.1667, 0.1738], ["Ga", 0.3333, 0.5, 0.1738], ["Ga", 0.5, 0.8333, 0.1738], ["Ga", 0.5, 0.3333, 0.1738], ["Ga", 0.6667, 0.6667, 0.1738], ["Ga", 0.8333, 1.0, 0.1738], ["Ga", 0.6667, 0.1667, 0.1738], ["Ga", 0.8333, 0.5, 0.1738], ["Ga", 0.0, 0.8333, 0.1738], ["Ga", 1.0, 0.3333, 0.1738], ["N", 0.0, 0.5, 0.1881], ["N", 0.1667, 0.8333, 0.1881], ["N", 0.0, 0.0, 0.1881], ["N", 0.1667, 0.3333, 0.1881], ["N", 0.3333, 0.6667, 0.1881], ["N", 0.3333, 0.1667, 0.1881], ["N", 0.5, 0.5, 0.1881], ["N", 0.6667, 0.8333, 0.1881], ["N", 0.5, 0.0, 0.1881], ["N", 0.6667, 0.3333, 0.1881], ["N", 0.8333, 0.6667, 0.1881], ["N", 0.8333, 0.1667, 0.1881], ["Ga", 0.0, 0.5, 0.2317], ["Ga", 0.1667, 0.8333, 0.2317], ["Ga", 0.0, 0.0, 0.2317], ["Ga", 0.1667, 0.3333, 0.2317], ["Ga", 0.3333, 0.6667, 0.2317], ["Ga", 0.3333, 0.1667, 0.2317], ["Ga", 0.5, 0.5, 0.2317], ["Ga", 0.6667, 0.8333, 0.2317], ["Ga", 0.5, 0.0, 0.2317], ["Ga", 0.6667, 0.3333, 0.2317], ["Ga", 0.8333, 0.6667, 0.2317], ["Ga", 0.8333, 0.1667, 0.2317], ["N", 0.1667, 0.6667, 0.246], ["N", 0.3333, 1.0, 0.246], ["N", 0.1667, 0.1667, 0.246], ["N", 0.3333, 0.5, 0.246], ["N", 0.5, 0.8333, 0.246], ["N", 0.5, 0.3333, 0.246], ["N", 0.6667, 0.6667, 0.246], ["N", 0.8333, 1.0, 0.246], ["N", 0.6667, 0.1667, 0.246], ["N", 0.8333, 0.5, 0.246], ["N", 0.0, 0.8333, 0.246], ["N", 1.0, 0.3333, 0.246], ["H", 0.3333, 1.0, 0.2688], ["H", 0.1667, 0.1667, 0.2688], ["H", 0.3333, 0.5, 0.2688], ["H", 0.5, 0.8333, 0.2688], ["H", 0.6667, 0.6667, 0.2688], ["H", 0.6667, 0.1667, 0.2688], ["H", 0.8333, 0.5, 0.2688], ["H", 0.0, 0.8333, 0.2688], ["H", 1.0, 0.3333, 0.2688], ["O", 0.3113, 0.1402, 0.9635], ["O", 0.1712, 0.0022, 0.7855], ["O", 0.2886, 0.3657, 0.7173], ["Lu", 0.8425, 0.4862, 0.9332], ["Lu", 0.7929, 0.4484, 0.818], ["Lu", 0.0037, 0.8176, 0.6943], ["O", 0.5997, 0.5428, 0.7327], ["O", 0.356, 0.8377, 0.9021], ["Lu", 0.3832, 0.5491, 0.7476], ["Lu", 0.3396, 0.1598, 0.813], ["Lu", 0.6727, 0.2025, 0.6921], ["O", 0.4612, 0.8416, 0.8374], ["O", 0.2105, 0.5451, 0.8415], ["O", 0.5011, 0.7393, 0.7183], ["O", 0.1974, 0.5624, 0.9017], ["O", 0.8013, 0.7831, 0.8902], ["O", 0.3795, 0.3494, 0.9005], ["O", 0.2457, 0.58, 0.6635], ["O", 0.9211, 0.3658, 0.7179], ["Lu", 0.1703, 0.1719, 0.7506], ["Lu", 0.1694, 0.6974, 0.9296], ["O", 0.9561, 0.0458, 0.8962], ["O", 0.6475, 0.3484, 0.6669], ["Lu", 0.2144, 0.8781, 0.7568], ["Lu", 0.0376, 0.3986, 0.8756], ["Lu", 0.6581, 0.7061, 0.6932], ["O", 0.5001, 0.0167, 0.6695], ["O", 0.3243, 0.6695, 0.9582], ["O", 0.3784, 0.9145, 0.7248], ["O", 0.7942, 0.9518, 0.8474], ["O", 0.206, 0.5117, 0.7783], ["Si", 0.8541, 0.6666, 0.8829], ["Lu", 0.298, 0.7029, 0.8048], ["Lu", 0.0284, 0.8422, 0.8172], ["Lu", 0.5479, 0.9061, 0.7526], ["O", 0.8139, 0.1745, 0.6657], ["O", 0.172, 0.0042, 0.7234], ["O", 0.9056, 0.2913, 0.7724], ["Lu", 0.8935, 0.0512, 0.6864], ["Si", 0.8056, 0.9387, 0.883], ["Lu", 0.2995, 0.4681, 0.9284], ["O", 0.4873, 0.6541, 0.9096], ["O", 0.1201, 0.3064, 0.9043], ["O", 0.1923, 0.8372, 0.6697], ["O", 0.8102, 0.6375, 0.959], ["O", 0.2049, 0.0415, 0.9128], ["O", 0.6913, 0.9611, 0.9026], ["Lu", 0.3392, 0.0023, 0.8816], ["Si", 0.8832, 0.2287, 0.7393], ["O", 0.0093, 0.7082, 0.7363], ["O", 0.521, 0.6254, 0.8469], ["Lu", 0.2107, 0.3727, 0.8121], ["O", 0.5078, 0.1715, 0.7856], ["O", 0.3183, 0.3045, 0.8414], ["O", 0.0472, 0.2522, 0.8461], ["O", 0.6625, 0.8134, 0.9599], ["Si", 0.1758, 0.0072, 0.9476], ["Lu", 0.5068, 0.8338, 0.9347], ["O", 0.1683, 0.3203, 0.9618], ["Lu", 0.6845, 0.1545, 0.9244], ["O", 0.9971, 0.1848, 0.7268], ["O", 0.4892, 0.7101, 0.7807], ["O", 0.0708, 0.1852, 0.7896], ["Lu", 0.3839, 0.6846, 0.8706], ["Lu", 0.5611, 0.058, 0.8161], ["Lu", 0.4667, 0.2823, 0.9336], ["O", 0.3578, 0.3328, 0.7761], ["O", 0.7289, 0.0999, 0.7297], ["O", 0.777, 0.254, 0.8287], ["Lu", 0.34, 0.7536, 0.6938], ["Lu", 0.5616, 0.3508, 0.7624], ["O", 0.884, 0.6493, 0.8483], ["O", 0.3409, 0.1974, 0.6652], ["O", 0.1717, 0.8648, 0.9592], ["O", 0.0182, 0.5355, 0.9591], ["Lu", 0.6617, 0.6587, 0.9327], ["O", 0.4468, 0.1096, 0.8449], ["O", 0.4919, 0.4805, 0.957], ["O", 0.98, 0.6772, 0.904], ["O", 0.3924, 0.8984, 0.7827], ["O", 0.8252, 0.6742, 0.669], ["O", 0.7947, 0.4871, 0.7713], ["O", 0.5976, 0.4121, 0.8208], ["O", 0.5087, 0.5408, 0.6649], ["Lu", 0.8841, 0.1473, 0.812], ["O", 0.6999, 0.8774, 0.6665], ["O", 0.7102, 0.5277, 0.8965], ["O", 0.6915, 0.9859, 0.7919], ["O", 0.5107, 0.2315, 0.7199], ["Lu", 0.0243, 0.5278, 0.7558], ["O", 0.1632, 0.9959, 0.8498], ["Lu", 0.646, 0.789, 0.8155], ["Lu", 0.9952, 0.1639, 0.9374], ["Lu", 0.3377, 0.043, 0.6936], ["O", 0.1002, 0.7085, 0.7944], ["O", 0.8431, 0.8402, 0.7193], ["Lu", 0.1634, 0.1756, 0.8748], ["O", 0.5279, 0.0085, 0.9586], ["O", 0.0113, 0.977, 0.6655], ["O", 0.0851, 0.2564, 0.663], ["O", 0.5114, 0.1599, 0.9057], ["O", 0.2076, 0.5944, 0.7244], ["O", 0.8329, 0.1693, 0.9593], ["O", 0.0357, 0.0079, 0.9599], ["Lu", 0.1343, 0.4037, 0.6959], ["Lu", 0.4732, 0.3706, 0.6919], ["O", 0.6642, 0.321, 0.9564], ["Lu", 0.5174, 0.4463, 0.8605], ["Lu", 0.813, 0.6853, 0.7541], ["O", 0.8572, 0.3353, 0.9047], ["O", 0.828, 0.7797, 0.7958]]}, "definitions": "The barrier for holes is the channel's valence edge less the insulator's, and that for electrons is the insulator's conduction edge less the channel's. By our own rule, the glass's valence edge passes over one filled level for every 20 anions, which in oxides usually puts it 0.2 to 0.7 eV under the highest, and with nitrogen can put it further. Its conduction edge passes over up to as many empty levels that are spread over fewer than ten atoms.", "run_times": ["r²SCAN and HSE06 on the channel's crystal (4 atoms): 11 s on 16 vCPUs (Intel Xeon).", "melt, quench and vibrations of the glass with PET-MAD, 6 runs (102 atoms): 2,100 to 2,197 s each on 4 vCPUs (AMD EPYC).", "r²SCAN relaxation of the glass in the DFT code, 6 runs (102 atoms): 210 to 1,377 s each on 16 vCPUs (AMD EPYC, Intel Xeon).", "levels of the glass in the DFT code, once with HSE06 and twice with dielectric-dependent PBE0, 6 runs (102 atoms): 785 to 1,165 s each on 16 vCPUs (AMD EPYC, Intel Xeon).", "melt and quench of the insulator on the channel with PET-MAD, 10 runs (279 atoms): 809 to 3,056 s each on 16 vCPUs (AMD EPYC, Intel Xeon).", "r²SCAN relaxation of the stack in the DFT code, 10 runs (369 atoms): 458 to 1,042 s each on 16 vCPUs (Intel Xeon)."]}